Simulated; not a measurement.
{"step": "CH2NH* → CH2N* + H*", "face": "tetragonal MoSi₂(112)", "about": "Part of a network of reactions for the thermal atomic layer deposition of MoSi2 on itself. The slab was cut from the crystal at rev-vdW-DF2's lattice (a = 3.215, c = 7.867 Å), and is 8.3 Å thick, with its lowest 57% of atoms held and Si outermost. In rev-vdW-DF2 it had the lowest surface energy of 19 endings of 9 low-index faces that aren't polar, each in its smallest cell, at chemical potentials midway between those of the film's equilibria with its two neighbouring solids. In rev-vdW-DF2's tests of this slab with Cl, CO and an adatom, a finer k-mesh than the energies' moved an energy of adsorption by up to 0.02 eV (1.8%), a wider cell (where the site was the same) by 0.03 eV (2.3%), and more held layers by 0.09 eV (7.4%), where the percentages are of those energies' mean size. Its outer atoms shift off their symmetric places, in patterns that lie within 0.02 eV a cell of one another. The film is taken to be this form of the crystal, though it may grow in another, or be amorphous.", "method": "Plane-wave PAW DFT in our DFT code. rev-vdW-DF2 made the structures and vibrations, from starts that learned potentials proposed, and r²SCAN+rVV10, optB88-vdW and RPBE are single points on those structures. optB88-vdW is close kin to rev-vdW-DF2, so their agreement shows little, and RPBE has no dispersion, so it binds large fragments too weakly. A star marks what is adsorbed. Each fragment is alone in its cell on a clean face, where a film that grows is crowded and rough. Energies are electronic, with no zero-point energy unless they say so. The slab is Mo24Si60, with its lowest 48 atoms held, in a cell of 1.24 nm² by 25 Å, with a dipole correction. Its k-mesh is 2×2 shifted for structures and 3×3 for energies, which are extrapolated from a Gaussian smearing of 0.2 eV. Each energy had a search for lower electronic states. rev-vdW-DF2's also tested for a magnet, and the other methods have spin only where it found one. Wavenumbers are with the slab held still, so by the reduced mass the stretch of a bond to one of its atoms is too low, by up to about half where that atom is much the lighter. Reactants and products are each at their lowest found, and apart, from runs that aren't among those timed here. Free molecules and solids were relaxed in rev-vdW-DF2 too, in cells and meshes of their own, and each method has one cutoff for them and the slab. Atoms count as bonded within 1.22 times the sum of their covalent radii plus 0.1 Å, and hollows of different stacking aren't told apart.", "search": "The learned potential PET-MAD began 18 scans and 40 guesses with the bonds half made, and refined the lowest, which it also tried at 24 other places. Another learned potential climbed from 32 copies of the lowest tops. DFT tried 3 of the lowest paths, and a lower one may exist. Moves between sites and conformers are taken to be faster than the step. One calculator jumped between all these structures, which is the likely cause of any warning on its trajectory's energy.", "known_errors": ["Against 15 barriers of small molecules on Ru, Rh, Ir and NiAl, derived from measurements (three are those of functionals that match molecular beams, one of them RPBE), the mean absolute error was 0.41 eV (46% of the mean size) in rev-vdW-DF2, 0.50 (55%) in r²SCAN+rVV10, 0.35 (39%) in optB88-vdW and 0.16 (18%) in RPBE. On average rev-vdW-DF2 put the 7 from the gas 0.56 eV (77%) too low, the 5 splittings on the surface 0.29 eV (31%) too low and the 3 recombinations 0.28 eV (22%) too high. In rev-vdW-DF2, 29 differences between them of over 0.2 eV (0.87 on average) were 58% off, and 86% had the right sign. So rev-vdW-DF2 missed our pass mark (0.2 eV and 25%, with differences under 50% off and 85% right in sign). RPBE met it. Trends between faces are barely tested. No measured case had a halogen, a precursor or a large ligand, or was on Mo or a silicide.", "A random 162 steps were searched again on PET-MAD alone, about three times as hard and from another seed. In rev-vdW-DF2 its top was over 0.1 eV lower (about 14% of a typical barrier) in 24, and that much higher in 11. Only 10 of the lower ones were converged saddles that lead to the products, and those were at most 0.5 eV lower.", "As a test of the program alone, VASP made r²SCAN+rVV10 single points on the same structures for 1099 steps of smaller fragments without spin. Its barriers differed from our DFT code's by a mean 0.004 eV (0.6% of their mean size), and by at most 0.03."], "outcome": "The top is a saddle that was converged on DFT's forces, with a negative curvature along its mode. DFT relaxations from its two sides gave the structures before and after it. Those could stop at 0.05 eV/Å, so either may be a shelf and no true minimum.", "top_above_the_reactants_eV": {"rev-vdW-DF2": 1.2, "r²SCAN+rVV10": 1.35, "optB88-vdW": 1.22, "RPBE": 1.38, "range": "0.18 eV, 14% of their mean size (0.15 eV without RPBE)"}, "top_above_the_free_molecule_eV": {"rev-vdW-DF2": -0.56, "r²SCAN+rVV10": -0.62, "optB88-vdW": -0.54, "RPBE": 0.26, "range": "0.88 eV, 178% of their mean size (0.08 eV without RPBE)", "signs": "differ, but only by RPBE's"}, "reaction_energy_eV": {"rev-vdW-DF2": -0.18, "r²SCAN+rVV10": -0.17, "optB88-vdW": -0.22, "RPBE": -0.09, "range": "0.13 eV, 79% of their mean size (0.05 eV without RPBE)", "signs": "agree"}, "rates": {"about": "By transition-state theory, at kT/h over the highest in free energy of the top and the two sides, with no tunnelling, diffusion or count of equivalent paths. Where two fragments meet, a constant is per site, and is to be multiplied by both coverages. The adsorbate's atoms vibrate harmonically on a rigid slab, with imaginary modes and those under 50 cm⁻¹ raised to that, which understates the entropy of what is loosely bound.", "°C": [200, 300, 400], "forward": {"rev-vdW-DF2_zero_point_change_to_the_top_eV": -0.17, "rev-vdW-DF2_prefactor_over_the_top_at_300_°C_per_s": "3.6e+12", "log10_rate_constant_per_s": {"rev-vdW-DF2": [1.6, 3.5, 4.9], "r²SCAN+rVV10": [-0.1, 2.2, 3.7], "optB88-vdW": [1.3, 3.3, 4.7], "RPBE": [-0.3, 2.0, 3.6], "range": [1.9, 1.5, 1.3], "range_without_RPBE": [1.7, 1.3, 1.2]}}, "backward": {"rev-vdW-DF2_zero_point_change_to_the_top_eV": -0.07, "rev-vdW-DF2_prefactor_over_the_top_at_300_°C_per_s": "7.9e+12", "log10_rate_constant_per_s": {"rev-vdW-DF2": [-1.1, 1.4, 3.1], "r²SCAN+rVV10": [-2.7, 0.1, 2.0], "optB88-vdW": [-1.8, 0.8, 2.6], "RPBE": [-2.1, 0.6, 2.5], "range": [1.6, 1.3, 1.1], "range_without_RPBE": [1.6, 1.3, 1.1]}}, "from_the_gas": {"about": "Of an ideal gas that is trapped at every collision, and then either leaves or takes this step, on 15 sites a nm².", "collisions_per_site_and_s_at_10_Pa": [15000.0, 14000.0, 13000.0], "log10_chance_per_collision": {"rev-vdW-DF2": [0.0, -0.1, -0.3], "r²SCAN+rVV10": [0.0, 0.0, -0.1], "optB88-vdW": [0.0, -0.1, -0.4], "RPBE": [-6.7, -6.4, -6.1], "range": [6.7, 6.4, 6.0], "range_without_RPBE": [0.0, 0.1, 0.3]}}}, "in_rev-vdW-DF2": {"apart": {"CH2NH*": "C to 1 Si; N to 1 Si", "CH2N*": "C to 1 Si; N to 2 Si", "H*": "H to 1 Si"}, "along_the_path": {"before": {"eV_against_the_top_on_the_structures_mesh": -1.16, "parting_N4–H5_Å": 1.03, "bonded": "C to 1 Si; N to 1 Mo and 1 Si"}, "top": {"eV_against_the_top_on_the_structures_mesh": 0.0, "parting_N4–H5_Å": 1.54, "bonded": "C to 1 Si; N to 1 Mo and 1 Si; H to 1 Si"}, "after": {"eV_against_the_top_on_the_structures_mesh": -1.27, "parting_N4–H5_Å": 3.49, "bonded": "C to 1 Si; N to 1 Mo and 2 Si; H to 1 Si"}}, "at_the_top": {"bonds_to_the_slab_Å": {"C1–Si(s)": [1.92], "N4–Si(s)": [1.77], "N4–Mo(s)": [2.25], "H5–Si(s)": [1.71]}, "own_bonds_Å": {"C1–H2": 1.1, "C1–H3": 1.1, "C1–N4": 1.48}, "bader_charge_e": -1.78, "bader_charges_e": {"C1": -0.31, "H2": 0.02, "H3": 0.03, "N4": -1.42, "H5": -0.1}, "work_function_eV": {"clean": 4.58, "with_it": 4.45}, "d_band_centre_of_the_bonded_atoms_when_clean_eV": -0.28, "largest_move_of_a_slab_atom_Å": 0.68, "wavenumbers_cm-1": "1352i 203 301 380 504 545 731 781 978 1130 1139 1277 1399 2914 2972", "structure_Å": "C1 0.00 0.00 1.55; H2 -0.07 0.90 2.18; H3 0.12 -0.89 2.18; N4 -1.16 -0.18 0.65; H5 -2.13 -1.26 1.19; Si(s) 1.29 0.03 0.12; Mo(s) -0.72 -1.39 -1.20; Si(s) -1.72 1.13 -0.40; Si(s) -2.56 -2.57 0.19"}}, "notes": ["No barrier was sought between the gas and its adsorbed state."], "run_times": ["a search for a fragment's poses with the learned potential PET-MAD (89 atoms): 186 s on 16 vCPUs (AMD EPYC).", "a search for a step's saddles with the learned potential PET-MAD (89 atoms): 504 s on 16 vCPUs (AMD EPYC).", "rev-vdW-DF2 search for a saddle and its ends in our DFT code, with the learned potential PET-MAD choosing the steps, 2 runs (89 atoms): 505 to 596 s each on 16 vCPUs (AMD EPYC).", "rev-vdW-DF2 relaxation of a slab in our DFT code (84 atoms): 23 s on 16 vCPUs (AMD EPYC).", "rev-vdW-DF2 single point on a slab in our DFT code, with a search for lower electronic states, 3 runs (84 to 89 atoms): 16 to 297 s each on 16 vCPUs (AMD EPYC).", "r²SCAN+rVV10 single point on a slab in our DFT code, with a search for lower electronic states, 2 runs (84 to 89 atoms): 92 to 170 s each on 16 vCPUs (AMD EPYC).", "optB88-vdW single point on a slab in our DFT code, with a search for lower electronic states, 2 runs (84 to 89 atoms): 29 to 60 s each on 16 vCPUs (AMD EPYC).", "RPBE single point on a slab in our DFT code, with a search for lower electronic states, 2 runs (84 to 89 atoms): 41 to 48 s each on 16 vCPUs (AMD EPYC).", "searches for saddles and their ends with a learned potential, and not DFT (89 atoms): 21 s on one shared H100.", "rev-vdW-DF2 force constants of an adsorbate by finite differences in our DFT code (89 atoms): 837 s on 16 vCPUs (Intel Xeon)."]}